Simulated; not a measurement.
{"property": "adsorption energy", "adsorbate": "HNEt2", "adsorbate_name": "diethylamine", "adsorbate_formula": "C4H11N", "surface": "bare TiN(100)", "series": ["Adsorption of the secondary amines on bare TiN(100), changing the alkyl groups", "Adsorption of HNEt2 on the metals, nitrides and oxides that meet in selective deposition, changing the surface"], "definition": "The energy of the slab with one adsorbate, less those of the relaxed clean slab and the free adsorbate, so that a negative one means binding. It has no zero-point, thermal or spin–orbit term.", "method": "Plane-wave PAW DFT, with a dipole correction and Gaussian smearing of 0.2 eV, extrapolated to none. r²SCAN+rVV10 relaxed the slabs at a cutoff of 570 eV with a shifted 2×2 mesh, and their energies are single points with a Γ-centred 3×3 mesh. rev-vdW-DF2 and vdW-DF2 each relaxed the lowest structure and its references again, with no search of its own (so a looser form may be lower in it) and with the slab scaled to its own lattice, at 510 eV (570 for vdW-DF2). The free adsorbate is in a box, at Γ with 0.01 eV of smearing, relaxed from a conformer that the learned potential OrbMol chose. The DFT code's cutoffs are the middle of a smooth edge, and its single points have its search for lower electronic states. The slab's runs have no spin.", "slab": "The slab was cut from the bulk crystal, with 4 atomic layers. The lowest 2 are held at the bulk's places. Its cell has 52 Ti and 52 N, and one adsorbate on one side, which is 0.86 per nm².", "search": "The learned potential PET-MAD with D3 and another learned potential proposed poses from 240 starts and 48 further moves. DFT took a few steps in 9 trials, and went on to relax 4. The search was for the whole molecule, and didn't look for its reactions, whose products may lie much lower. Starts were put in contact, so a barrier may lie between the gas and a structure here.", "known_errors": "Against 5 measured energies of small molecules on RuO₂, IrO₂ and TiN, r²SCAN+rVV10 failed our check. It missed them by 0.47 eV on average (41% of their mean), mostly binding too strongly. The other methods' errors in the energies were 31% in rev-vdW-DF2, 17% in vdW-DF2 and 36% in RPBE. Against the RPA on its own structures, on Cu, Ru, Mo and TiN, r²SCAN+rVV10 bound molecules more strongly by 0.42 eV on average (44%, in 38 cases), and atoms and radicals by 0.45 eV (12%, in 17). rev-vdW-DF2 did so by 21% and 13%. In 70 random cases, two searches that were at least as thorough as this one differed by over 0.05 eV in five (by up to 1.2 eV, or about 50%), and in a sixth only one of them found a minimum with the molecule whole. So a lower structure is missed in a few per cent or more. In 25 cases, 1.3 to 2 times the area moved the energy by 0.02 eV on average (1%), and 0.19 at most. On ten metallic faces two more held layers moved CO's and O's energies by 0.06 eV on average (2%), and by 0.13 at most. ", "adsorption_energy_eV": {"r²SCAN+rVV10": -1.15, "rev-vdW-DF2": -1.02, "vdW-DF2": -0.9}, "agreement": "The 3 functionals agree on the sign. They span 0.25 eV, or 22% of r²SCAN+rVV10's value.", "log10_of_the_desorption_rate_per_s": {"about": "Only an estimate, which takes the binding energy for the barrier. Its prefactor of 1e16 per second is assumed, and could be off by two or three powers of ten. Each 0.1 eV of error in the energy is about another, and r²SCAN+rVV10 mostly binds too strongly, so the true rate is probably higher, and may lie outside the range. A reaction may come first.", "150 °C": {"r²SCAN+rVV10": 2, "range_over_the_functionals": [2, 5]}, "300 °C": {"r²SCAN+rVV10": 6, "range_over_the_functionals": [6, 8]}}, "in_r²SCAN+rVV10": {"geometry": {"about": "A bond here is a distance within 0.4 Å of the sum of two covalent radii, or 0.3 Å with H.", "binding": "Its N is bonded to 1 Ti of the surface.", "bonds_to_the_surface": {"adsorbate N (which had bonds to 2 C and 1 H) to surface Ti (which had 5 N among its neighbours)": {"ang": [2.35], "bond_index_ICOBI": [0.28]}}, "height_of_its_lowest_N_over_the_outermost_N_and_Ti_ang": 2.37, "its_most_changed_bonds_free_and_adsorbed_ang": {"C–N": [[1.455, 1.479], [1.455, 1.476]], "C–H": [[1.105, 1.092], [1.105, 1.094], [1.09, 1.093], [1.095, 1.097]]}, "angles_free_and_adsorbed_deg": {"at its bonded N": [[109.0, 109.0, 113.2], [106.4, 107.4, 113.8]]}, "largest_move_in_the_slab_but_for_H_ang": {"Ti": 0.1}, "shortest_distance_to_its_periodic_images_ang": 5.99}, "parts_of_the_energy_eV": {"straining_the_slab": 0.09, "straining_the_adsorbate": 0.12, "between_its_periodic_images_without_the_slab": 0.0, "joining_the_two_in_those_shapes": -1.36}, "rVV10's_term_within_the_whole_eV": -0.44, "bader_charges_e": {"net_on_the_adsorbate's_atoms": -0.01, "at_its_closest_bonds_before_and_after": {"adsorbate N (which had bonds to 2 C and 1 H)": [-1.04, -1.07], "surface Ti (which had 5 N among its neighbours)": [1.84, 1.9]}}, "dipole_of_the_free_adsorbate_debye": 0.85, "work_function_clean_and_covered_eV": [2.78, 2.14], "d_band_centre_of_the_clean_site_from_the_fermi_level_eV": {"Ti": 0.83}, "other_relaxed_structures": [{"binding": "Its N is bonded to 1 Ti of the surface.", "closest_bonds": ["adsorbate N (which had bonds to 2 C and 1 H) to surface Ti (which had 5 N among its neighbours), 2.39 Å"], "energy_from_the_same_zero_eV": -1.12}], "structure": {"about": "In Å, from the slab's nearest atom, with z along the outward normal.", "cell_ang": [[10.77, 0.0, 0.0], [0.0, 10.77, 0.0], [0.0, 0.0, 27.0]], "adsorbate": ["C 0.38 2.11 3.33", "C -0.63 1.00 3.11", "N -0.07 -0.15 2.35", "C 1.11 -0.76 2.98", "C 0.93 -1.19 4.42", "H 1.20 1.80 3.98", "H 0.79 2.46 2.39", "H -0.12 2.96 3.81", "H -1.03 0.66 4.07", "H -1.47 1.38 2.52", "H -0.81 -0.86 2.32", "H 1.95 -0.06 2.87", "H 1.35 -1.64 2.37", "H 1.82 -1.73 4.76", "H 0.77 -0.35 5.09", "H 0.08 -1.87 4.52"], "nearest_atoms_of_the_slab": ["Ti 0.00 0.00 0.00", "N 0.40 -2.09 0.05", "Ti 1.65 2.48 -0.11", "N -2.10 -0.43 0.06", "N -0.43 2.07 0.04", "Ti 2.48 -1.67 -0.10", "Ti -2.50 1.65 -0.10", "N 2.07 0.41 0.05", "Ti -1.68 -2.51 -0.11", "N 1.23 4.54 0.06", "Ti -0.84 4.13 -0.11", "N 2.88 -3.74 0.06", "Ti 0.81 -4.16 -0.10", "N -2.92 3.72 0.06", "N 3.72 2.89 0.05", "Ti 4.13 0.82 -0.10"]}}, "as_the_other_functionals_relaxed_it": {"rev-vdW-DF2": {"lattice_longer_by_percent": 0.1, "bond_from_its_N_to_Ti_ang": 2.38}, "vdW-DF2": {"lattice_longer_by_percent": 2.5, "bond_from_its_N_to_Ti_ang": 2.46}}, "orbital_levels_from_the_vacuum_eV": {"about": "An empty level within 1.2 eV of the vacuum is left out.", "r²SCAN+rVV10": {"free_adsorbate": {"highest_filled": -5.28}}}, "runs_below": "They are those on the slab with its adsorbate, and any that ran out of memory. The references' had like inputs, and are left out with their warnings. The first steps were stopped after six on purpose, which the DFT code can call a failure.", "run_times": ["relaxations with a learned potential, and not DFT (120 atoms): 34 s on one shared H100.", "search for poses with the learned potential PET-MAD-S 1.6.0 and D3 (120 atoms): 1,034 s on 16 vCPUs (Intel Xeon).", "r²SCAN+rVV10 first steps from several poses in the DFT code, 3 runs (120 atoms): 235 to 857 s each on 8 vCPUs (AMD EPYC).", "r²SCAN+rVV10 relaxation, 4 runs (120 atoms): 78 to 417 s each on 8 vCPUs (AMD EPYC).", "r²SCAN+rVV10 single point, 4 runs (120 atoms): 206 to 642 s each on 16 vCPUs (AMD EPYC, Intel Xeon).", "run in the DFT code that needed more memory: 362 s on 8 vCPUs (AMD EPYC).", "rev-vdW-DF2 relaxation (120 atoms): 535 s on 8 vCPUs (AMD EPYC).", "rev-vdW-DF2 single point (120 atoms): 72 s on 16 vCPUs (AMD EPYC).", "vdW-DF2 relaxation (120 atoms): 939 s on 8 vCPUs (AMD EPYC).", "vdW-DF2 single point (120 atoms): 149 s on 16 vCPUs (AMD EPYC)."]}